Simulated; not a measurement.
{"formula": "Co4Ga3Al", "space_group": "P4/mmm", "property": "Bader charges", "method": {"name": "r²SCAN, with Bader's analysis of the density", "program": "our DFT code", "known_error": "In our tests on over 100 crystals, our DFT code's and VASP's mean charges of an element differed by 0.01 e in the median, and by about 0.3 e at most, in perchlorates, where our DFT code's match a calculation with all the electrons."}, "notes": ["Sites are numbered by element in the order of the structure's list, and are given only where an element's atoms differ by 0.05 e or more.", "A Bader charge is not an oxidation state: in a salt it's usually smaller, and in an alloy it also counts how the atoms share the space.", "Our own script averages the atoms' charges, and gives any maximum of the density on a bond between two like atoms of a non-metal or metalloid to those atoms.", "Electrons between the atoms, as in an electride, count as an atom's unless the density has a maximum there.", "The remaining notes are on the crystal's structure and ground state.", "r²SCAN can give a metal moments that are too large, or that the real one lacks, and can choose the wrong order."], "structure": {"cell": {"a": 2.872, "c": 11.195}, "sites": [["Co", "2g", 0, 0, 0.1257], ["Co", "2g", 0, 0, 0.3747], ["Ga", "1c", 0.5, 0.5, 0], ["Ga", "2h", 0.5, 0.5, 0.2513], ["Al", "1d", 0.5, 0.5, 0.5]], "relaxed_in": "r²SCAN", "starting_structure": "a calculated one from the Alexandria database"}, "values": {"mean_charges_e": {"Co": -0.73, "Ga": 0.3, "Al": 2.01}, "charges_of_unlike_sites_e": {"Co1": -0.33, "Co2": -1.13}, "mean_basin_volumes_Å3": {"Co": 13.3, "Ga": 11.4, "Al": 5.1}}, "ground_state": {"method": "r²SCAN", "program": "our DFT code", "energy_above_hull_meV_per_atom": 0, "magnetic_order": "antiferromagnetic"}, "run_times": {"this_property": ["Our DFT code, r²SCAN single point with Bader charges (8 atoms, 1,152 k-points, spin-polarised): 2.2 min on 4 vCPUs (AMD EPYC)."]}}